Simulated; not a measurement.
{"formula": "C4H10CuIN2", "space_group": "C2/m", "property": "refractive index and optical absorption", "method": {"name": "r²SCAN+rVV10 by independent particles, moved to HSE06's gap, without excitons, local fields, phonons or spin–orbit coupling", "program": "dft", "known_error": "In our tests on 54 crystals with direct gaps over 1.2 eV, it missed the refractive index measured below the gap by 3% on average, while Abbe numbers were about a quarter too high, and absorption near the edge was often only half the measured."}, "notes": ["Local fields would lower the index and the absorption most for light polarised perpendicular to its layers. In our tests on four layered semiconductors, that index less the one within the layers was 0.2 to 0.6 too high, so a large birefringence may be half the real one, and a small one many times too small or of the wrong sign. If p, d or f levels of I form a band edge, spin–orbit coupling mixes them, which can brighten a weak or forbidden transition, though not one that parity forbids, and can shrink the spread between polarisations.", "The onsets share the error of HSE06's gap. In our tests on 80 compounds of Cu or Ag, HSE06 missed the measured gap by 0.35 eV on average, and was usually too narrow.", "The remaining notes are on the crystal's structure and ground state.", "r²SCAN binds monovalent Cu in halides too weakly against divalent Cu and the metal, by 0.3 to 0.5 eV for each Cu atom in our tests against measurement. So it makes the real CuCl, CuBr and CuI unstable, and halides with less Cu too stable.", "r²SCAN+rVV10 puts Cu's and Ag's filled d levels too high, so such a compound's gap is typically 0.6 to 1.1 eV too narrow, and can close."], "values": {"refractive_index_at_long_wavelengths": 1.77, "electronic_permittivity": 3.14, "refractive_index_at_589_nm": 1.8, "refractive_index_at_589_nm_by_polarisation": {"along b": 1.76, "nearly perpendicular to the ab plane": 1.79, "at 5° from a": 1.86}, "birefringence_at_long_wavelengths": 0.094, "birefringence_at_589_nm": 0.106, "abbe_number": 36, "onset_of_direct_absorption_at_1_per_μm_eV": 4.69, "onset_above_band_gap_eV": 0.83, "onset_of_direct_absorption_at_10_per_μm_eV": 5.15, "direct_absorption_at_589_nm_per_μm": 0, "efficiency_of_an_ideal_solar_cell_0.5_μm_thick_by_direct_absorption_percent": 0.0}, "structure": {"cell": {"a": 9.964, "b": 12.079, "c": 6.693, "beta": 120.22}, "sites": [["N", "8j", 0.1731, 0.1405, 0.4323], ["H", "8j", 0.028, 0.2346, 0.7681], ["H", "8j", 0.1003, 0.419, 0.3502], ["H", "8j", 0.1208, 0.25, 0.1645], ["H", "8j", 0.1302, 0.3448, 0.5964], ["H", "8j", 0.1481, 0.1277, 0.5612], ["Cu", "4i", 0.0873, 0, 0.2197], ["C", "8j", 0.0977, 0.2432, 0.3075], ["C", "8j", 0.157, 0.3465, 0.4568], ["I", "4i", 0.2163, 0, 0.9607]], "relaxed_in": "r²SCAN+rVV10", "starting_structure": "a measured one from the Crystallography Open Database"}, "ground_state": {"method": "r²SCAN+rVV10", "program": "dft", "energy_above_hull_meV_per_atom": 132, "magnetic_order": "none"}, "notes_on_the_results": {"notes": ["Every transition is moved up by 1.46 eV, which makes the least direct gap 3.87 eV, as in HSE06. That is also its band gap.", "The transition across r²SCAN+rVV10's least direct gap, at Γ, is forbidden or nearly so: its Kane energy 2|p|²/m is under 0.01 eV. The first transition at that point whose mean Kane energy is 1 eV or more lies 2.07 eV higher.", "Direct absorption that is under 1 per μm, but can still matter in a thick piece, begins at the least direct gap of 3.87 eV.", "Some polarisation reaches 1 per μm at 4.45 eV, and at 4.72 eV all of them do, a spread of 0.26 eV. The first polarisation lies at 59° from c and the last along c, 61° apart.", "Up to 11 eV, the mean ε₂, smoothed, has peaks of 1.2 at 5.3 eV, 1.5 at 6.0 eV, 3.8 at 8.2 eV and 3.2 at 9.2 eV.", "The remaining notes are on the crystal's structure and ground state.", "Its volume ends 6% smaller than in the measured structure from which it began. The calculation leaves out thermal and zero-point expansion."]}, "run_times": {"this_property": ["HSE06 single point with band energies (36 atoms, 36 k-points, bands at 4 k-points): 40 s on 16 vCPUs (AMD EPYC).", "r²SCAN+rVV10 single point with independent-particle optics, 2 runs (36 atoms, 60 k-points): 20 s (1 k-point for the optics, 47 empty bands) and 3.1 min (86 empty bands) on 16 vCPUs (AMD EPYC).", "Together these used 66 vCPU-minutes."]}}